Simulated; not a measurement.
{"formula": "Sr6YFe(BO3)6", "space_group": "R-3", "property": "magnetocrystalline anisotropy and orbital moments", "method": {"name": "r²SCAN with spin–orbit coupling, in the projected form, by second variation", "program": "dft", "known_error": "On insulators with first-row d³ or high-spin d⁵ ions in our tests, it missed the measured anisotropy by up to 0.35 meV per magnetic atom. On eight of those in the DFT code, second variation missed by up to 0.13 meV, which was half of that crystal's measured value, and gave the wrong sign for one with a tiny anisotropy. r²SCAN has no unique form for spins that can tilt. On 60 random magnets with small cells, in the DFT code but with older PAW data and coarser k-meshes, the spin–orbit part in its multicollinear form, which we trust less, differed from the projected form's by a median of 21%, and had the other sign for 6. In the projected form, second variation came within 10% of self-consistent runs for 56 of the 58 of those that had both."}, "notes": ["These values belong to the calculated collinear order, which may well not be the real one, and another order would have others.", "The anisotropy is for 0 K, and includes the dipolar energy. We haven't tested the orbital moments against measurements.", "An element's sites are numbered as they come in the structure.", "The remaining notes are on the crystal's structure and ground state.", "In our tests on oxides, the gap in r²SCAN with a U missed measured ones by 0.5 eV on average, and was about as often too wide as too narrow.", "r²SCAN+U can choose the wrong magnetic order, or give one to a crystal that really has none."], "caution": "Some of these results are doubtful; see the notes after them.", "structure": {"cell": {"a": 12.202, "c": 9.182}, "sites": [["Sr", "18f", 0.043, 0.4714, 0.3062], ["Y", "3a", 0, 0, 0], ["Fe", "3b", 0, 0, 0.5], ["B", "18f", 0.0574, 0.1939, 0.2403], ["O", "18f", 0.0055, 0.263, 0.1904], ["O", "18f", 0.0341, 0.872, 0.1496], ["O", "18f", 0.0461, 0.1596, 0.386]], "relaxed_in": "r²SCAN+U (U = 2.5 eV on Fe)", "starting_structure": "a calculated one from the Materials Cloud three-dimensional crystals database, as copied in the data set Massive Atomic Diversity"}, "values": {"anisotropy_constant_MJ_per_m3": 0.013, "anisotropy_energy_meV_per_magnetic_atom": 0.033, "easy_axis": "c", "direction_is_clear_of_the_known_error": false, "spin_magnetisation_T": 0.15, "orbital_moments_μB": {"spins along c": {"Fe": 0.015}, "spins along a": {"Fe": 0.015}}}, "ground_state": {"method": "r²SCAN+U", "program": "dft", "energy_above_hull_meV_per_atom": 0, "magnetic_order": "ferromagnetic", "kind_of_order_is_decided_in_this_method": false}, "notes_on_the_results": {"notes": ["Spin–orbit coupling is added to the collinear state by second variation. In r²SCAN the spin moments within atomic spheres are Fe 3.98, O3 0.08 μB. This calculation leaves out the U, so its moments and gap differ from the ground state's. Without spin–orbit coupling, and on a rough k-mesh, the gap is about 2.1 eV.", "The easy axis comes out as c. Spins at right angles to it, along a, cost 0.0329 meV per magnetic atom more, so K = 0.0134 MJ/m³. K is less than semilocal functionals usually miss by in an insulator, so which direction is easier isn't settled.", "In meV per magnetic atom, the energy along a less that along c is made of +0.042 from spin–orbit coupling in second variation and −0.009 from the dipolar fields between the atoms (without a sample's shape). Half the change in each element's spin–orbit energy is Sr −0.004, Y +0.002, Fe +0.010, B +0.001, O +0.033. That splits what two elements cause together equally between them, and would add up to the first part if second order were exact.", "Orbital moments are means over a site's atoms, projected on orthogonalised (Löwdin) atomic orbitals, in second variation, and positive where parallel to the atom's spin.", "The anisotropy field 2|K|/M would be 0.227 T and the hardness 0.88, but no field, magnetic hardness or energy product is given as a value, since K's sign isn't settled.", "The dipolar part is summed over the spin density of the run without spin–orbit coupling. It leaves out each atom's field on itself, taking an atom to be all the points that lie nearest to it. With touching spheres as the atoms, it would be −0.005 meV per magnetic atom, in place of −0.009.", "In its projected form, r²SCAN sees the spin density only along the direction that is being tested, so a tilt of the spins away from that direction has no exchange field.", "The finest k-mesh has 216 points, with a smearing of 0.05 eV. The directions are compared by their free energies at that smearing. The PAW data and the cutoff, of 594 eV, are the defaults of the DFT code.", "The remaining notes are on the crystal's structure and ground state.", "The magnetic order is undecided, since the lowest states are too close to rank with confidence. The spins lie 7.7 Å or more apart and hardly couple, so they would be paramagnetic at all but the lowest temperatures."]}, "run_times": {"this_property": ["r²SCAN single point (32 atoms, 3×3×3 k-mesh, spin-polarised): 23 s on 4 vCPUs (Intel Xeon).", "NumPy and SciPy, dipolar sum over the spin density: 45 s on 4 vCPUs (Intel Xeon).", "r²SCAN single point with force-theorem magnetic anisotropy, continued from the converged state (32 atoms, 3×3×3 k-mesh, 6×6×6 k-mesh for the non-self-consistent bands, spin-polarised): 3.1 min on 4 vCPUs (Intel Xeon).", "Together these used 17 vCPU-minutes."]}}